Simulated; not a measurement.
{"formula": "SrPt3Au2", "space_group": "P6/mmm", "property": "band gap", "method": {"name": "HSE06, without phonons or spin–orbit coupling", "program": "dft", "known_error": "In our tests HSE06 closed several narrow gaps, of up to 0.3 eV, and an optical one of 0.75 eV. A zero can also be false where the real crystal has a lower symmetry."}, "structure": {"cell": {"a": 5.493, "c": 4.502}, "sites": [["Sr", "1a", 0, 0, 0], ["Pt", "3g", 0.5, 0, 0.5], ["Au", "2c", "1/3", "2/3", 0]], "relaxed_in": "r²SCAN", "starting_structure": "a calculated one from the Open Quantum Materials Database"}, "values": {"band_gap_eV": 0.0, "band_gap_with_spin_orbit_eV": null}, "ground_state": {"method": "r²SCAN", "program": "dft", "energy_above_hull_meV_per_atom": 4, "band_gap_eV": 0.0, "band_gap_with_spin_orbit_eV": 0.0, "magnetic_order": "none"}, "notes_on_the_results": {"notes": ["HSE06 with spin–orbit coupling wasn't run, since so plain a metal would have no gap with it either."]}, "run_times": {"this_property": ["HSE06 single point with band energies (6 atoms, 150 k-points, bands at 10 k-points): 1.7 min on 16 vCPUs (AMD EPYC)."]}}